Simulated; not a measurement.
{"formula": "V5Si", "space_group": "Cmmm", "property": "pair of antisites", "of": {"defect": "Si and V on each other's sites", "charge": 0}, "method": {"name": "r²SCAN supercell, relaxed in a fixed cell", "program": "dft", "known_error": "It wasn't checked against measurement; in our tests larger cells changed it by up to 0.52 eV, and may change it by more where the two atoms aren't neighbours or leave their sites."}, "notes": ["Two nearby atoms of unlike elements, from among Si and V, were exchanged in an antiferromagnetic supercell of 96 atoms that repeats every 10.3 Å, and all atoms were relaxed in the fixed cell.", "An element's sites are numbered in the order in which the structure lists them."], "caution": "The crystal's structure or ground state is in some doubt; see the notes after the results.", "values": {"energy_to_exchange_two_nearby_atoms_eV": 0.11}, "structure": {"cell": {"a": 4.076, "b": 12.319, "c": 3.12}, "sites": [["V", "2a", 0, 0, 0], ["V", "4i", 0, 0.3305, 0], ["V", "4j", 0, 0.1595, 0.5], ["Si", "2c", 0.5, 0, 0.5]], "relaxed_in": "r²SCAN", "starting_structure": "a calculated one from the Alexandria database"}, "ground_state": {"method": "r²SCAN", "program": "dft", "energy_above_hull_meV_per_atom": 69, "magnetic_order": "antiferromagnetic", "kind_of_order_is_decided_in_this_method": false}, "notes_on_the_results": {"notes": ["The cheapest pair is Si–V3 (2.83 Å), whose exchange takes 0.11 eV.", "The mean distance to the atoms that were nearest to each site goes from 2.67 to 2.70 Å with V on Si's site (11 V and 1 Si, which end at 2.52 to 3.01 Å) and from 2.57 to 2.58 Å with Si on V3's site (8 V).", "A learned potential (PET-OMat) gave DFT its first guesses, and found no other low minimum by pushing the atoms around this pair, leaving aside any in which it goes back. Also relaxed: Si–V2 (2.61 Å), 0.69 eV higher. That comparison is only on the relaxation's coarser k-points. A further pair was relaxed only with that potential, which puts Si–V1 (2.57 Å) higher, though it can misrank them.", "The remaining notes are on the crystal's structure and ground state.", "The magnetic order is undecided, since the lowest states are too close to rank with confidence. Only some starts reach its moments, and DFT often gives such a metal moments that the real one lacks, so this one's may not be real."]}, "run_times": {"this_property": ["The learned potential PET-OMat, relaxations of a supercell with an antisite pair (96 atoms, 3 defect positions): 33 s on 16 vCPUs (AMD EPYC).", "r²SCAN relaxation in a fixed cell, 3 runs (96 atoms, 16 k-points, spin-polarised): from 4.9 min (5 steps) to 6.2 min (4 steps) on 16 vCPUs (AMD EPYC), summing to 17 min.", "r²SCAN single point, 5 runs (spin-polarised): from 30 s (12 atoms, 1,024 k-points) to 6.4 min (96 atoms, 16 k-points) on 16 vCPUs (AMD EPYC), summing to 20 min.", "r²SCAN single point (12 atoms, 128 k-points, spin-polarised): 17 s on 4 vCPUs (AMD EPYC).", "r²SCAN single point (96 atoms, 128 k-points, spin-polarised): 34 min on 32 vCPUs (Intel Xeon).", "Together these used 28 vCPU-hours.", "Its runs, timed or not, include those on the perfect crystal."]}}